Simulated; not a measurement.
{"formula": "HfO2", "space_group": "P4_2/nmc", "property": "a dopant's or impurity's charge states, levels and formation energy", "of": {"defect": "Br on O's site"}, "series": ["Guests on O's site in HfO2 (P4_2/nmc)", "Br on O's site in different crystals"], "results": {"r²SCAN": {"method": {"name": "r²SCAN supercell at one k-point, searched from several starting structures in PBEsol, corrected for its size, and set against HSE06's band edges", "program": "VASP 6.6.1 for the supercells and the alignment of the band edges, and our DFT code for the host's permittivities, gap in HSE06 and competing phases, with our own scripts for the search, the relaxations and the size correction", "known_error": "As it's run here, 16 levels of single donors were 0.12 eV from measured ones on average, or 39% of their mean depth. It gave no value for 4 more, which may be the harder ones. The tests of the method as it's run here weren't blind: the calculation, and our rules for which values count, were refined after results on those cases had been seen, though nothing was fitted to them. With earlier builds and no larger supercell, a blind test missed our pass mark on 20 donors, whose depths were 0.15 eV from measured ones on average (75% of the mean depth). Formation energies were checked only for 8 interstitial 3d metals in Si, and were 0.43 eV (16%) from measured ones on average, and mostly too low.", "formation_energies": "They are VASP's, and aren't shifted to our DFT code's, since no repeat in that code gave one. Only one of the host's elements is set by our DFT code's formation energy of the host. VASP's PAW files here are lighter, and on 247 binary compounds such files' formation energies differed from our DFT code's by 2% on average, but by up to 0.6 eV an ion in oxides."}, "values": {"stable_charges": null, "transition_levels": null, "formation_energy_with_fermi_level_at_valence_band_top_eV": null, "formation_energy_with_fermi_level_in_mid_gap_eV": null}}, "HSE06": {"method": {"name": "HSE06 supercell at one k-point, with the atoms relaxed from where r²SCAN left them after a search in PBEsol, and corrected for its size", "program": "Our DFT code, after the semilocal runs in VASP 6.6.1, with our own scripts for the search, the relaxations and the size correction", "known_error": "As it's run here, 19 levels of single donors were 0.10 eV from measured ones on average, or 32% of their mean depth. It gave no value for 1 more, which may be the harder ones. The tests of the method as it's run here weren't blind: the calculation, and our rules for which values count, were refined after results on those cases had been seen, though nothing was fitted to them. With an earlier build of VASP, no larger supercell and the atoms held, a blind test missed our pass mark on 20 donors, whose depths were 0.13 eV from measured ones on average (59% of the mean depth)."}, "values": {"stable_charges": null, "transition_levels": null}}, "DD-RSH-CAM": {"method": {"name": "DD-RSH-CAM supercell at one k-point, with the atoms relaxed from where r²SCAN left them after a search in PBEsol, and corrected for its size", "program": "Our DFT code, after the semilocal runs in VASP 6.6.1, with our own scripts for the search, the relaxations and the size correction", "known_error": "As it's run here, 20 levels of single donors were 0.15 eV from measured ones on average, or 50% of their mean depth, and mostly too deep. The tests of the method as it's run here weren't blind: the calculation, and our rules for which values count, were refined after results on those cases had been seen, though nothing was fitted to them. With an earlier build of VASP, no larger supercell and the atoms held, a blind test missed our pass mark on 17 donors, whose depths were 0.19 eV from measured ones on average (79% of the mean depth)."}, "values": {"stable_charges": null, "transition_levels": null}}}, "agreement": "No functional gave this defect settled charges or levels, so there are none to compare.", "explaining_quantities": {"about": "These are for the first supercell, and the charges that came out stable, except those whose energy is only an estimate. Each functional relaxes from the last one's structure, and stops once it's predicted to gain under 8 meV more (16 in r²SCAN, after its first step), so distances may be a few hundredths of an Å off its own minimum, or still the last one's. One k-point can split bonds that should be equal, by as much as 6% for a soft centre in a narrow gap, and so a splitting of that size doesn't show a real distortion. A guest's move off its site may be false too. Orbitals are Kohn–Sham ones at the supercell's one k-point, which misses the band edges, and count from that functional's own valence-band top with no correction for the cell's charge, so they aren't transition levels. The nearest atoms needn't all be bonded.", "host_band_edges_on_r²SCAN's_structure_with_the_mean_potentials_aligned": {"r²SCAN": {"valence_band_top_eV": 0.0, "conduction_band_bottom_eV": 5.25}, "HSE06": {"valence_band_top_eV": -0.68, "conduction_band_bottom_eV": 5.68}}, "r²SCAN": {"moments_and_shares": "within VASP's atomic spheres", "nearest_atoms_of_the_replaced_atom_Å": {"Hf": [2.05, 2.05, 2.39, 2.39]}, "by_charge": {"+7": {"is_settled": false, "nearest_atoms_Å": {"O": [1.74, 1.92, 1.92, 1.93, 1.95]}, "guest_off_its_site_Å": 0.34, "largest_move_of_a_host_atom_Å": 0.63, "the_cell's_moment_μB": 0, "highest_filled_orbital": {"eV": 0.05, "percent_on_the_guest": 0}, "lowest_empty_orbital": {"eV": 3.13, "percent_on_the_guest": 34}}, "+3": {"is_settled": false, "nearest_atoms_Å": {"O": [1.87, 2.23], "Hf": [2.46, 2.48]}, "guest_off_its_site_Å": 0.37, "largest_move_of_a_host_atom_Å": 1.1, "the_cell's_moment_μB": 0, "highest_filled_orbital": {"eV": -0.01, "percent_on_the_guest": 8}, "lowest_empty_orbital": {"eV": 3.28, "percent_on_the_guest": 37}}, "+1": {"is_settled": false, "nearest_atoms_Å": {"Hf": [2.52, 2.53, 2.56, 2.87], "O": [2.65, 2.67, 2.7, 2.73, 2.86, 2.87, 2.99, 3.03]}, "guest_off_its_site_Å": 0.43, "largest_move_of_a_host_atom_Å": 0.54, "the_cell's_moment_μB": 0, "highest_filled_orbital": {"eV": 0.11, "percent_on_the_guest": 12}, "lowest_empty_orbital": {"eV": 5.07, "percent_on_the_guest": 3}}, "0": {"is_settled": false, "nearest_atoms_Å": {"Hf": [2.53, 2.54, 2.58, 2.9], "O": [2.66, 2.68, 2.75, 2.77, 2.85, 2.9, 3.0, 3.02]}, "guest_off_its_site_Å": 0.45, "largest_move_of_a_host_atom_Å": 0.56, "percent_of_the_trapped_carrier_on_the_guest": 1}, "-1": {"is_settled": false, "nearest_atoms_Å": {"Hf": [2.53, 2.58, 2.61, 2.84], "O": [2.65, 2.71, 2.72, 2.8, 2.83, 2.91, 3.06, 3.09]}, "guest_off_its_site_Å": 0.41, "largest_move_of_a_host_atom_Å": 0.68, "the_cell's_moment_μB": 0, "highest_filled_orbital": {"eV": 3.73, "percent_on_the_guest": 0}, "lowest_empty_orbital": {"eV": 5.01, "percent_on_the_guest": 2}}, "-2": {"is_settled": false, "nearest_atoms_Å": {"Hf": [2.5, 2.56, 2.56, 2.92], "O": [2.63, 2.67, 2.76, 2.8, 2.81, 2.97, 3.02, 3.07]}, "guest_off_its_site_Å": 0.45, "largest_move_of_a_host_atom_Å": 0.6, "the_cell's_moment_μB": 1, "moment_on_the_guest_μB": 0.01, "highest_filled_orbital": {"eV": 4.32, "percent_on_the_guest": 4}, "lowest_empty_orbital": {"eV": 4.78, "percent_on_the_guest": 3}}}}, "HSE06": {"moments_and_shares": "Hirshfeld's and Voronoi's, in our DFT code", "nearest_atoms_of_the_replaced_atom_Å": {"Hf": [2.06, 2.06, 2.38, 2.38]}, "by_charge": {"+7": {"is_settled": false, "nearest_atoms_Å": {"O": [1.71, 1.88, 1.88, 1.89, 1.91]}, "guest_off_its_site_Å": 0.32, "largest_move_of_a_host_atom_Å": 0.67, "the_cell's_moment_μB": 0, "highest_filled_orbital": {"eV": 0.08, "percent_on_the_guest": 0}, "lowest_empty_orbital": {"eV": 4.8, "percent_on_the_guest": 28}}, "+3": {"is_settled": false, "nearest_atoms_Å": {"O": [1.82, 2.25], "Hf": [2.47, 2.47]}, "guest_off_its_site_Å": 0.35, "largest_move_of_a_host_atom_Å": 1.14, "the_cell's_moment_μB": 0, "highest_filled_orbital": {"eV": 0.05, "percent_on_the_guest": 14}, "lowest_empty_orbital": {"eV": 4.72, "percent_on_the_guest": 34}}, "+1": {"is_settled": false, "nearest_atoms_Å": {"Hf": [2.49, 2.53, 2.56, 2.86], "O": [2.65, 2.66, 2.68, 2.74, 2.85, 2.87, 2.99, 3.04]}, "guest_off_its_site_Å": 0.43, "largest_move_of_a_host_atom_Å": 0.53, "the_cell's_moment_μB": 0, "highest_filled_orbital": {"eV": 0.14, "percent_on_the_guest": 14}, "lowest_empty_orbital": {"eV": 6.16, "percent_on_the_guest": 8}}, "-1": {"is_settled": false, "nearest_atoms_Å": {"Hf": [2.53, 2.58, 2.6, 2.84], "O": [2.64, 2.69, 2.7, 2.78, 2.83, 2.91, 3.07, 3.1]}, "guest_off_its_site_Å": 0.41, "largest_move_of_a_host_atom_Å": 0.66, "the_cell's_moment_μB": 0, "highest_filled_orbital": {"eV": 4.16, "percent_on_the_guest": 1}, "lowest_empty_orbital": {"eV": 6.09, "percent_on_the_guest": 4}}, "-2": {"is_settled": false, "nearest_atoms_Å": {"Hf": [2.51, 2.53, 2.58, 2.92], "O": [2.64, 2.64, 2.75, 2.77, 2.8, 2.98, 3.02, 3.08]}, "guest_off_its_site_Å": 0.46, "largest_move_of_a_host_atom_Å": 0.61, "the_cell's_moment_μB": 1, "moment_on_the_guest_μB": 0.06, "highest_filled_orbital": {"eV": 4.85, "percent_on_the_guest": 7}, "lowest_empty_orbital": {"eV": 5.88, "percent_on_the_guest": 5}}}}, "DD-RSH-CAM": {"moments_and_shares": "Hirshfeld's and Voronoi's, in our DFT code", "nearest_atoms_of_the_replaced_atom_Å": {"Hf": [2.06, 2.06, 2.38, 2.38]}, "by_charge": {"+7": {"is_settled": false, "nearest_atoms_Å": {"O": [1.69, 1.86, 1.86, 1.87, 1.89]}, "guest_off_its_site_Å": 0.32, "largest_move_of_a_host_atom_Å": 0.69, "the_cell's_moment_μB": 0, "highest_filled_orbital": {"eV": 0.21, "percent_on_the_guest": 13}, "lowest_empty_orbital": {"eV": 6.1, "percent_on_the_guest": 26}}, "+3": {"is_settled": false, "nearest_atoms_Å": {"O": [1.8, 2.27], "Hf": [2.47, 2.48]}, "guest_off_its_site_Å": 0.33, "largest_move_of_a_host_atom_Å": 1.13, "the_cell's_moment_μB": 0, "highest_filled_orbital": {"eV": 0.07, "percent_on_the_guest": 17}, "lowest_empty_orbital": {"eV": 5.78, "percent_on_the_guest": 33}}, "+1": {"is_settled": false, "nearest_atoms_Å": {"Hf": [2.52, 2.53, 2.58, 2.87], "O": [2.64, 2.66, 2.7, 2.75, 2.86, 2.86, 3.0, 3.03]}, "guest_off_its_site_Å": 0.43, "largest_move_of_a_host_atom_Å": 0.54, "the_cell's_moment_μB": 0, "highest_filled_orbital": {"eV": 0.21, "percent_on_the_guest": 18}, "lowest_empty_orbital": {"eV": 7.18, "percent_on_the_guest": 8}}, "-1": {"is_settled": false, "nearest_atoms_Å": {"Hf": [2.54, 2.58, 2.61, 2.84], "O": [2.64, 2.7, 2.71, 2.79, 2.84, 2.9, 3.08, 3.11]}, "guest_off_its_site_Å": 0.41, "largest_move_of_a_host_atom_Å": 0.67, "the_cell's_moment_μB": 0, "highest_filled_orbital": {"eV": 4.52, "percent_on_the_guest": 1}, "lowest_empty_orbital": {"eV": 7.08, "percent_on_the_guest": 5}}, "-2": {"is_settled": false, "nearest_atoms_Å": {"Hf": [2.51, 2.54, 2.58, 2.92], "O": [2.64, 2.65, 2.76, 2.78, 2.81, 2.99, 3.03, 3.07]}, "guest_off_its_site_Å": 0.45, "largest_move_of_a_host_atom_Å": 0.6, "the_cell's_moment_μB": 1, "moment_on_the_guest_μB": 0.07, "highest_filled_orbital": {"eV": 5.22, "percent_on_the_guest": 7}, "lowest_empty_orbital": {"eV": 6.86, "percent_on_the_guest": 6}}}}}, "structure": {"host": {"relaxed_in": "r²SCAN", "relaxed_by": "our DFT code", "origin_choice": 2, "cell": {"a": 3.576, "c": 5.202}, "sites": [["Hf", "2a", 0.75, 0.25, 0.75], ["O", "4d", 0.25, 0.25, 0.0538]], "starting_structure": "a calculated one from the Materials Project"}, "defect_in_r²SCAN": {"supercell_vectors_Å": [[3.576, 7.153, -5.202], [3.576, 7.153, 5.202], [7.153, -3.576, -5.202]], "the_16_nearest_atoms_from_the_guest_by_charge_Å": {"+7, not settled": [["O", 0.0, -0.01, -1.74], ["O", -1.33, -1.38, -0.06], ["O", -1.34, 1.38, -0.08], ["O", 1.34, 1.38, -0.06], ["O", 1.36, -1.39, -0.08], ["Hf", -2.17, -0.01, -1.58], ["Hf", 2.18, 0.01, -1.57], ["Hf", -0.03, -2.16, 1.64], ["Hf", 0.04, 2.16, 1.64], ["O", 0.01, 0.0, 2.85], ["O", -1.76, 1.8, 2.49], ["O", 1.77, -1.8, 2.5], ["O", -3.57, -0.01, 0.05], ["O", 3.58, 0.01, 0.05], ["O", -0.01, 3.64, 0.24], ["O", 0.02, -3.64, 0.24]], "+3, not settled": [["O", -0.01, 0.01, -1.87], ["O", -0.01, 0.0, 2.23], ["Hf", -0.17, -2.29, 0.89], ["Hf", 0.13, 2.31, 0.89], ["O", -1.8, -1.81, -0.82], ["O", 1.79, 1.82, -0.83], ["O", 1.92, -1.82, -0.95], ["O", -1.93, 1.84, -0.94], ["Hf", 2.07, -0.02, -1.98], ["Hf", -2.09, 0.03, -1.97], ["O", 1.65, -1.94, 1.67], ["O", -1.67, 1.95, 1.68], ["O", 1.89, 1.91, 1.8], ["O", -1.92, -1.9, 1.81], ["O", 3.6, 0.01, -0.45], ["O", -3.62, 0.01, -0.45]], "+1, not settled": [["Hf", -0.69, -2.09, 1.21], ["Hf", -0.54, 2.19, 1.14], ["Hf", 1.59, 0.07, -2.01], ["O", 1.71, 1.85, -0.85], ["O", -0.51, -0.24, 2.61], ["O", 1.78, -1.77, -0.98], ["O", -0.45, 0.07, -2.7], ["O", -2.2, -1.76, -0.52], ["Hf", -2.28, 0.06, -1.73], ["O", -2.12, 1.85, -0.56], ["O", 1.28, -2.05, 1.76], ["O", 1.33, 1.96, 1.88], ["O", 3.29, 0.04, -0.17], ["O", -2.24, 1.75, 2.08], ["O", -0.34, -3.53, -0.15], ["Hf", 3.04, -1.76, 0.82]], "0, not settled": [["Hf", -0.67, -2.14, 1.17], ["Hf", -0.62, 2.19, 1.13], ["Hf", 1.57, -0.04, -2.05], ["O", -0.51, -0.34, 2.59], ["O", 1.82, 1.73, -0.92], ["O", -0.45, -0.01, -2.71], ["O", 1.78, -1.87, -1.0], ["O", -2.15, 1.78, -0.6], ["Hf", -2.3, -0.05, -1.77], ["O", -2.18, -1.83, -0.58], ["O", 1.33, 1.95, 1.85], ["O", 1.29, -2.12, 1.72], ["O", 3.33, -0.09, -0.17], ["O", -2.28, 1.62, 2.11], ["Hf", 3.08, 1.73, 0.79], ["O", -0.31, -3.61, -0.17]], "-1, not settled": [["Hf", 0.43, -1.98, 1.52], ["Hf", 0.62, 2.18, 1.22], ["Hf", -1.72, 0.07, -1.96], ["O", 0.49, 0.3, 2.58], ["O", -1.91, -1.73, -0.85], ["O", 0.39, 0.06, -2.69], ["O", -1.83, 1.9, -0.96], ["O", 2.24, -1.62, -0.62], ["Hf", 2.24, 0.15, -1.74], ["O", 2.14, 1.91, -0.51], ["O", -1.32, 2.11, 1.78], ["O", -1.53, -1.88, 1.93], ["O", -3.38, 0.17, -0.13], ["O", 0.13, -3.43, 0.08], ["O", 2.32, -1.64, 2.16], ["O", 0.16, 3.64, -0.04]], "-2, not settled": [["Hf", -0.78, -2.07, 1.18], ["Hf", 1.52, -0.03, -2.06], ["Hf", -0.66, 2.19, 1.15], ["O", -0.53, -0.26, 2.56], ["O", 1.85, 1.71, -0.9], ["O", -0.48, 0.02, -2.72], ["O", 1.83, -1.85, -1.02], ["O", -2.12, 1.77, -0.52], ["Hf", -2.33, -0.01, -1.76], ["O", 1.25, -2.12, 1.68], ["O", -2.34, -1.81, -0.6], ["O", 1.36, 1.98, 1.91], ["O", 3.36, -0.07, -0.07], ["O", 0.09, 3.64, 0.05], ["O", -0.4, -3.61, -0.17], ["Hf", 3.11, 1.73, 0.81]]}}}, "notes": {"on all the methods": ["Charges from +7 to −3 were calculated, in a supercell of 60 atoms whose images lie 9.5 Å apart. There, at one mean-value k-point, away from Γ, VASP relaxed 56 defect structures with PBEsol, and then, with r²SCAN, the best at each charge that the defect held. A relaxation stops, often at its first step in the second functional, once it is predicted to gain under 4 meV more in the first or 8 meV in the second (16 after its first step), and that gain is counted. One that runs out of steps may have up to 50 meV left. The size correction (after Kumagai and Oba) uses a static permittivity of 17 to 175 by axis.", "No charge more positive than +7 was calculated, though it may reach one, so a level may be missing, and the formation energy too high.", "Only the nearest neighbours are listed, so longer bonds may be left out.", "Every value leaves out spin–orbit coupling, which in r²SCAN hardly changes the host's gap.", "The host was relaxed with its symmetry kept. On a coarser k-mesh that both codes took, VASP's gap with the supercell's PAW files differs from our DFT code's in HSE06 by −0.059 eV (−0.9%), and in DD-RSH-CAM by −0.156 eV (−2.1%). The conduction-band bottom is set by our DFT code's gap, so depths below it from VASP's cells would change by as much against VASP's own.", "DD-RSH-CAM's share of exact exchange comes from the electronic permittivity in r²SCAN, and wasn't made self-consistent. Fitted to the screening in the random-phase approximation on r²SCAN's bands, its inverse range is 1.53 Å⁻¹.", "The search can miss a lower structure. In the quickest 59 settled defects of a random sample, twelve further random starting structures at each charge that they held lowered the least energy at some Fermi level by over 0.1 eV in 8, in r²SCAN's first supercell, and by up to 1.3 eV (26% of that gap). This record's search had no such random structures.", "To scale any error here, 0.1 eV is 1.6% of this crystal's gap in HSE06. The tests and other runs of ours that the methods' notes cite mostly used earlier builds of the programs."], "on r²SCAN": ["The band edges are HSE06's, by our DFT code, 6.4 eV apart, with the top placed by VASP. Aligned by the mean electrostatic potential, HSE06's valence-band top lies 0.68 eV below r²SCAN's, and its conduction-band bottom 0.43 eV above r²SCAN's, whose gap is 5.25 eV with the supercell's settings. Unless it is said below, a deep level stays put while those edges move, so its depth changes by that edge's shift.", "The defect's levels aren't settled, since at a charge of −1 and −3 a rearrangement reached the far half of the cell. Started from the same rearrangement, the perfect supercell gains nothing that matters in PBEsol, so the rearrangement is the defect's own, and reaches too far for this cell.", "The study goes on without counting those runs of the defect, so none of the numbers below is settled. That leaves no calculated state at a charge of −3, though one there may be stable. It may lie far lower, so any formation energy below may be far too high, and any charge beyond those that were calculated is a guess. As the Fermi level rises through the gap, the defect's charge goes from +7 to +3, then +1, then 0, then −1, then −2. (+7/+3) lies 1.04 eV above the valence-band top and 5.32 eV below the conduction-band bottom. It takes more than one electron at once (negative U), and there the charge +6 lies 0.90 eV higher, +5 lies 0.20 eV higher and +4 lies 0.56 eV higher. (+3/+1) lies 1.29 eV above the valence-band top and 5.07 eV below the conduction-band bottom. It takes more than one electron at once (negative U), and there the charge +2 lies 0.40 eV higher. (+1/0) lies 5.20 eV above the valence-band top and 1.16 eV below the conduction-band bottom: its electron traps itself on a pair of Hf that were 3.33 Å apart. That comes from the closed shell's own orbital, counted from the band edge, which avoids the self-interaction that spreads such a carrier. This level moves with that edge, so HSE06's shift is no part of its depth. (0/−1) lies 5.23 eV above the valence-band top and 1.14 eV below the conduction-band bottom. (−1/−2) lies 5.53 eV above the valence-band top and 0.83 eV below the conduction-band bottom.", "At a charge of +1, it has 4 Hf at 2.52 to 2.87 Å and 8 O at 2.65 to 3.03 Å, where O had 4 Hf at 2.06 to 2.39 Å and 6 O at 2.59 Å, and lies 0.4 Å off the site. At a charge of −1, it has 4 Hf at 2.53 to 2.84 Å and 7 O at 2.65 to 3.06 Å, where O had 4 Hf at 2.06 to 2.39 Å and 7 O at 2.59 to 3.25 Å, and lies 0.4 Å off the site. At a charge of +3, it has 2 O at 1.87 to 2.23 Å, where O had 4 Hf at 2.06 to 2.39 Å (of which 4 Hf are now 2.46 to 2.87 Å away), and lies 0.4 Å off the site, and one O atom has moved 1.1 Å towards the defect's site. At a charge of −2, with one unpaired electron and 41% of the atoms' spin on two Hf, it has 4 Hf at 2.50 to 2.92 Å and 7 O at 2.63 to 3.02 Å, where O had 4 Hf at 2.06 to 2.39 Å and 6 O at 2.59 Å, and lies 0.5 Å off the site. At a charge of +7, it has 5 O at 1.74 to 1.95 Å, where O had 4 Hf at 2.06 to 2.39 Å (of which 4 Hf are now 2.68 to 2.71 Å away), and lies 0.3 Å off the site. At a charge of 0 the defect has the trapped electron. It is shared by two Hf, which close from 3.33 to 3.13 Å and hold 43% and 19% of its orbital.", "Formation energy, not settled: 2.81 eV with the Fermi level in mid-gap (−7.12 eV at the valence-band top and 2.86 eV at the conduction-band bottom), under the conditions of growth that favour the defect most, with chemical potentials, counted from the elements at 0 K, of −1.93 eV for Br and −5.50 eV for O, in equilibrium with solid HfBr (structure by analogy) and solid HfBr₄ (structure by analogy). Where the energy is below zero, the defect would form until it had moved the Fermi level.", "At a charge of +3 the defect can capture an electron from the conduction-band bottom, which frees 4.67 eV. Its luminescence isn't settled, since its levels aren't, so these numbers are only for information. The atoms then move, by 13.3 amu^½ Å in mass-weighted distance, and give 2.86 eV to phonons, so the emission peaks at 1.81 eV. Of that relaxation, 0.43 eV is the correction for the cell's size, mostly for the ions' polarisation beyond it. The motion and its forces are only those within the cell. By the forces that set off that motion, the phonons' mean energy is 55 meV, and so the Huang–Rhys factor is 52. That makes the band 0.93 eV wide at half its height in the cold, and 1.05 eV at 300 K. The two states' parabolas cross 0.29 eV up, which is the classical barrier to capture without light. Any error in HSE06's gap passes into these energies. This capture is at the level (+3/+2), 1.69 eV above the valence-band top and 4.67 eV below the conduction-band bottom. That isn't among the levels above, since the state at a charge of +2 misses being stable by 0.40 eV where it comes nearest. In that state, with one unpaired electron and 69% of the atoms' spin on two O and one Br, it has 8 O at 2.48 to 3.01 Å and 3 Hf at 2.51 to 2.65 Å, where O had 4 Hf at 2.06 to 2.39 Å and 6 O at 2.59 Å (of which 1 Hf is now 3.12 Å away), and lies 0.7 Å off the site.", "At a charge of +3, −1, −2 and −3 at least one starting structure didn't settle, or moved atoms too far out for this cell, and is left out. At a charge of +7 the correction for the cell's size is 2.5 eV. It takes the charge as a point, and hasn't been tested here at so high a charge, so what rests on that state is less sure than usual.", "These further numbers aren't settled. States at a charge of −1 and −3 aren't counted, since a rearrangement reached the far half of the cell. If they are counted, then by r²SCAN's own states, at +7, +6, +5, +4, +3, +2, +1, 0, −1, −2 and −3, without the trapped one, (+1/−1) lies 1.34 eV below the conduction-band bottom, and (−1/−3) lies 1.01 eV below the conduction-band bottom.", "The chemical potentials rest on energies at 0 K in r²SCAN, by our DFT code, of the elements, the host and any competing phases, each relaxed within its symmetry and searched for lower magnetic states in small cells. Those phases were picked from lists of known and predicted crystals by earlier calculations and learned potentials' estimates, so one may have been missed. Unmeasured cells that seem to be only the host with a little of the guest weren't counted.", "The potentials depend on a compound of which our lists have no measured structure. If it isn't really so stable, the defect would usually cost less."], "on HSE06": ["The defect's levels aren't settled, since at a charge of −1 and −3 a rearrangement reached the far half of the cell. Started from the same rearrangement, the perfect supercell gains nothing that matters in PBEsol, so the rearrangement is the defect's own, and reaches too far for this cell. The study goes on without counting those runs of the defect, so none of the numbers below is settled. That leaves no calculated state at a charge of −3, though one there may be stable. It may lie far lower, so any formation energy below may be far too high, and any charge beyond those that were calculated is a guess.", "Our DFT code then relaxed the perfect cell and 13 of the defect's structures in HSE06, on the same lattice. The perfect cell's atoms moved by up to 0.02 Å, which gained 0.04 eV, and the defect's structures were given the same moves beforehand. The valence-band top and the gap of 6.33 eV are HSE06's by our DFT code for the crystal's own cell, whose atoms were relaxed likewise, but on a k-mesh and with its symmetry kept. That narrowed the gap by 0.03 eV.", "At each structure's end our DFT code searched for a lower electronic state, with the net spin free. The atoms were held in that search, so it can miss a state that is lower only once they have moved. For the states that count it found none more than 0.03 eV lower.", "As the Fermi level rises through the gap, the defect's charge goes from +7 to +3, then +1, then −1, then −2. (+7/+3) lies 1.20 eV above the valence-band top and 5.13 eV below the conduction-band bottom. It takes more than one electron at once (negative U), and there the charge +6 lies 0.89 eV higher, +5 lies 0.10 eV higher and +4 lies 0.77 eV higher. (+3/+1) lies 1.40 eV above the valence-band top and 4.93 eV below the conduction-band bottom. It takes more than one electron at once (negative U), and there the charge +2 lies 0.50 eV higher. (+1/−1) lies 5.28 eV above the valence-band top and 1.05 eV below the conduction-band bottom. It takes more than one electron at once (negative U), and there the charge 0 lies 0.11 eV higher. (−1/−2) lies 5.72 eV above the valence-band top and 0.61 eV below the conduction-band bottom.", "Counting from the valence-band top, the study from r²SCAN's energies, in HSE06's gap of 6.37 eV on r²SCAN's structure, has (+7/+3) at 1.04 eV; (+3/+1) at 1.29 eV; (+1/0) at 5.20 eV; (0/−1) at 5.23 eV; (−1/−2) at 5.53 eV. That study's energy at a charge of 0 isn't plain r²SCAN's, whose self-interaction tends to spread a carrier. The trapped electron's energy is taken from its orbital, as calculated in the same structure without that carrier.", "At a charge of +1, it has 4 Hf at 2.49 to 2.86 Å and 7 O at 2.65 to 2.99 Å, where O had 4 Hf at 2.07 to 2.37 Å and 6 O at 2.59 Å, and lies 0.4 Å off the site. At a charge of +3, it has 1 O at 1.82 Å, where O had 4 Hf at 2.07 to 2.37 Å (of which 4 Hf are now 2.47 to 2.87 Å away), and lies 0.4 Å off the site, and one O atom has moved 1.1 Å towards the defect's site. At a charge of −1, it has 4 Hf at 2.53 to 2.84 Å and 7 O at 2.64 to 3.07 Å, where O had 4 Hf at 2.07 to 2.37 Å and 6 O at 2.59 Å, and lies 0.4 Å off the site. At a charge of −2, with one unpaired electron and 38% of the atoms' spin on two Hf, it has 4 Hf at 2.51 to 2.92 Å and 7 O at 2.64 to 3.02 Å, where O had 4 Hf at 2.07 to 2.37 Å and 6 O at 2.59 Å, and lies 0.5 Å off the site. At a charge of +7, it has 5 O at 1.71 to 1.91 Å, where O had 4 Hf at 2.07 to 2.37 Å (of which 4 Hf are now 2.69 Å away), and lies 0.3 Å off the site.", "The defect's own relaxation in HSE06 gained 0.12 eV at +7, 0.21 eV at +6, 0.10 eV at +5, 0.06 eV at +4, 0.06 eV at +3, 0.24 eV at +2, 0.03 eV at +1, 0.03 eV at 0, 0.04 eV at −1 and 0.06 eV at −2. With self-interaction taken out, the study in r²SCAN traps an electron 1.16 eV from the conduction-band bottom, at a charge of 0. Methods can differ by half an eV or more on such a carrier, even on one structure.", "At a charge of +3 the defect can capture an electron from the conduction-band bottom, which frees 4.43 eV. Its luminescence isn't settled, since its levels aren't, so these numbers are only for information. The atoms then move, by 13.6 amu^½ Å in mass-weighted distance, and give 3.00 eV to phonons, so the emission peaks at 1.43 eV. Of that relaxation, 0.42 eV is the correction for the cell's size, mostly for the ions' polarisation beyond it. The motion and its forces are only those within the cell. By the forces that set off that motion, the phonons' mean energy is 56 meV, and so the Huang–Rhys factor is 53. That makes the band 0.97 eV wide at half its height in the cold, and 1.09 eV at 300 K. The two states' parabolas cross 0.17 eV up, which is the classical barrier to capture without light. Any error in HSE06's gap passes into these energies. This capture is at the level (+3/+2), 1.90 eV above the valence-band top and 4.43 eV below the conduction-band bottom. That isn't among the levels above, since the state at a charge of +2 misses being stable by 0.50 eV where it comes nearest. In that state, with one unpaired electron and 60% of the atoms' spin on one O, it has 5 O at 2.35 to 2.86 Å and 3 Hf at 2.53 to 2.61 Å, where O had 4 Hf at 2.07 to 2.37 Å and 4 O at 2.59 Å (of which 1 Hf is now 2.98 Å away), and lies 0.6 Å off the site.", "At a charge of +3, −1, −2 and −3 at least one starting structure didn't settle, or moved atoms too far out for this cell, and is left out. At a charge of +7 the correction for the cell's size is 0.5 eV. It takes the charge as a point, and hasn't been tested here at so high a charge, so what rests on that state is less sure than usual.", "These further numbers aren't settled. States at a charge of −1 and −3 aren't counted, since a rearrangement reached the far half of the cell before the hybrid's own relaxation. If they are counted, then by HSE06's own states, at +7, +6, +5, +4, +3, +2, +1, 0, −1, −2 and −3, (+1/−1) lies 1.27 eV below the conduction-band bottom, and (−1/−3) lies 0.80 eV below the conduction-band bottom."], "on DD-RSH-CAM": ["The defect's levels aren't settled, since at a charge of −1 and −3 a rearrangement reached the far half of the cell. Started from the same rearrangement, the perfect supercell gains nothing that matters in PBEsol, so the rearrangement is the defect's own, and reaches too far for this cell. The study goes on without counting those runs of the defect, so none of the numbers below is settled. That leaves no calculated state at a charge of −3, though one there may be stable. It may lie far lower, so any formation energy below may be far too high, and any charge beyond those that were calculated is a guess.", "Our DFT code then relaxed the perfect cell and 13 of the defect's structures in DD-RSH-CAM, on the same lattice. The perfect cell's atoms moved by up to 0.02 Å, which gained 0.02 eV, and the defect's structures were given the same moves beforehand. The valence-band top and the gap of 7.35 eV are DD-RSH-CAM's by our DFT code for the crystal's own cell, whose atoms were relaxed likewise, but on a k-mesh and with its symmetry kept. That narrowed the gap by 0.01 eV. DD-RSH-CAM's share of exact exchange falls from 100% at short range to 21% at long range, which is the inverse of the crystal's electronic permittivity, and is half way between at 0.3 Å. Where a band edge is made of d levels whose shell isn't full, DD-RSH-CAM's gap can be far too wide: by 1 to 3 eV in the monoxides from MnO to NiO (Liu et al., 2020, J. Phys.: Condens. Matter 32, 015502). In our tests it is 0.7 eV too wide in TiO₂, whose shell is empty, and in LiCoO₂, whose cobalt has no moment, it is 6.5 eV where HSE06 gives 4.2.", "At each structure's end our DFT code searched for a lower electronic state, with the net spin free. The atoms were held in that search, so it can miss a state that is lower only once they have moved. For the states that count it found none more than 0.03 eV lower.", "As the Fermi level rises through the gap, the defect's charge goes from +7 to +3, then +1, then −1, then −2. (+7/+3) lies 1.81 eV above the valence-band top and 5.53 eV below the conduction-band bottom. It takes more than one electron at once (negative U), and there the charge +6 lies 0.89 eV higher, +5 lies 0.14 eV higher and +4 lies 0.73 eV higher. (+3/+1) lies 1.98 eV above the valence-band top and 5.37 eV below the conduction-band bottom. It takes more than one electron at once (negative U), and there the charge +2 lies 0.29 eV higher. (+1/−1) lies 5.97 eV above the valence-band top and 1.38 eV below the conduction-band bottom. It takes more than one electron at once (negative U), and there the charge 0 lies 0.10 eV higher. (−1/−2) lies 6.41 eV above the valence-band top and 0.94 eV below the conduction-band bottom.", "Counting from the valence-band top, the study from r²SCAN's energies, in HSE06's gap of 6.4 eV, has (+7/+3) at 1.04 eV; (+3/+1) at 1.29 eV; (+1/0) at 5.20 eV; (0/−1) at 5.23 eV; (−1/−2) at 5.53 eV. That puts (+7/+3) 5.32 eV, (+3/+1) 5.07 eV, (+1/0) 1.16 eV, (0/−1) 1.14 eV and (−1/−2) 0.83 eV below HSE06's conduction-band bottom. That study's energy at a charge of 0 isn't plain r²SCAN's, whose self-interaction tends to spread a carrier. The trapped electron's energy is taken from its orbital, as calculated in the same structure without that carrier.", "At a charge of +1, it has 4 Hf at 2.52 to 2.87 Å and 8 O at 2.64 to 3.03 Å, where O had 4 Hf at 2.07 to 2.38 Å and 6 O at 2.59 Å, and lies 0.4 Å off the site. At a charge of +3, it has 1 O at 1.80 Å, where O had 4 Hf at 2.07 to 2.38 Å (of which 4 Hf are now 2.47 to 2.86 Å away), and lies 0.3 Å off the site, and one O atom has moved 1.1 Å towards the defect's site. At a charge of −1, it has 4 Hf at 2.54 to 2.84 Å and 7 O at 2.64 to 3.08 Å, where O had 4 Hf at 2.07 to 2.38 Å and 7 O at 2.58 to 3.27 Å, and lies 0.4 Å off the site. At a charge of −2, with one unpaired electron and 39% of the atoms' spin on two Hf, it has 4 Hf at 2.51 to 2.92 Å and 7 O at 2.64 to 3.03 Å, where O had 4 Hf at 2.07 to 2.38 Å and 6 O at 2.59 Å, and lies 0.5 Å off the site. At a charge of +7, it has 5 O at 1.69 to 1.89 Å, where O had 4 Hf at 2.07 to 2.38 Å (of which 4 Hf are now 2.68 Å away), and lies 0.3 Å off the site.", "The defect's own relaxation in DD-RSH-CAM gained 0.21 eV at +7, 0.40 eV at +6, 0.15 eV at +5, 0.07 eV at +4, 0.09 eV at +3, 0.43 eV at +2, 0.03 eV at +1, 0.03 eV at 0, 0.03 eV at −1 and 0.05 eV at −2. With self-interaction taken out, the study in r²SCAN traps an electron 1.16 eV from the conduction-band bottom, at a charge of 0. Methods can differ by half an eV or more on such a carrier, even on one structure.", "At a charge of +3 the defect can capture an electron from the conduction-band bottom, which frees 5.08 eV. Its luminescence isn't settled, since its levels aren't, so these numbers are only for information. The atoms then move, by 14.1 amu^½ Å in mass-weighted distance, and give 3.30 eV to phonons, so the emission peaks at 1.77 eV. Of that relaxation, 0.45 eV is the correction for the cell's size, mostly for the ions' polarisation beyond it. The motion and its forces are only those within the cell. By the forces that set off that motion, the phonons' mean energy is 56 meV, and so the Huang–Rhys factor is 59. That makes the band 1.01 eV wide at half its height in the cold, and 1.14 eV at 300 K. The two states' parabolas cross 0.24 eV up, which is the classical barrier to capture without light. Any error in DD-RSH-CAM's gap passes into these energies. This capture is at the level (+3/+2), 2.27 eV above the valence-band top and 5.08 eV below the conduction-band bottom. That isn't among the levels above, since the state at a charge of +2 misses being stable by 0.29 eV where it comes nearest. In that state, with one unpaired electron and 73% of the atoms' spin on one O, it has 6 O at 2.40 to 2.92 Å and 3 Hf at 2.53 to 2.61 Å, where O had 4 Hf at 2.07 to 2.38 Å and 6 O at 2.59 Å (of which 1 Hf is now 2.96 Å away), and lies 0.6 Å off the site.", "At a charge of +3, −1, −2 and −3 at least one starting structure didn't settle, or moved atoms too far out for this cell, and is left out. At a charge of +7 the correction for the cell's size is 0.5 eV. It takes the charge as a point, and hasn't been tested here at so high a charge, so what rests on that state is less sure than usual.", "These further numbers aren't settled. States at a charge of −1 and −3 aren't counted, since a rearrangement reached the far half of the cell before the hybrid's own relaxation. If they are counted, then by DD-RSH-CAM's own states, at +7, +6, +5, +4, +3, +2, +1, 0, −1, −2 and −3, (+1/−1) lies 1.56 eV below the conduction-band bottom, and (−1/−3) lies 1.19 eV below the conduction-band bottom."]}, "run_times": ["HSE06 single point, with a search for lower states, in our DFT code, 2 runs (60 atoms): 285 to 380 s each on 8 vCPUs (AMD EPYC).", "HSE06 relaxation, with a search for lower states, in our DFT code, 15 runs (60 atoms): 189 to 1,740 s each on 8 vCPUs (AMD EPYC, Intel Xeon).", "HSE06 band edges of the host in our DFT code (6 atoms): 10 s on 16 vCPUs (AMD EPYC).", "HSE06 relaxation of the host's own cell in our DFT code (6 atoms): 26 s on 8 vCPUs (Intel Xeon).", "HSE06 band edges of the host in our DFT code (6 atoms): 33 s on 8 vCPUs (Intel Xeon).", "DD-RSH-CAM single point, with a search for lower states, in our DFT code, 2 runs (60 atoms): 470 to 568 s each on 8 vCPUs (AMD EPYC).", "DD-RSH-CAM relaxation, with a search for lower states, in our DFT code, 15 runs (60 atoms): 292 to 7,297 s each on 8 vCPUs (AMD EPYC, Intel Xeon).", "DD-RSH-CAM band edges of the host in our DFT code (6 atoms): 11 s on 16 vCPUs (AMD EPYC).", "DD-RSH-CAM relaxation of the host's own cell in our DFT code (6 atoms): 35 s on 8 vCPUs (AMD EPYC).", "DD-RSH-CAM band edges of the host in our DFT code (6 atoms): 24 s on 8 vCPUs (AMD EPYC)."]}